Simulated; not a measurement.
{"formula": "Ca4Ag3Sn", "space_group": "R-3m", "property": "surface energy and work function", "of": {"face": "(0 0 0 1)", "terminations": ["Ag, with Ca at 1.06 Å, Ag at 2.12 Å, Ca at 3.18 Å and Ag at 4.24 Å beneath it as cut", "Ca, with Sn at 1.13 Å beneath it as cut"]}, "method": {"name": "r²SCAN on a slab", "program": "dft", "known_error": "In our r²SCAN tests, work functions were 0.2 eV too low on average and up to 0.7 (37 faces of 16 crystals), and five elements' mean surface energies within 21% of measurement; compounds' are untested."}, "notes": ["The surface stress is rough: in our test on one face of a metal, it went from 0.8 to 1.9 N/m with the mesh and the thickness.", "The cut breaks 21.1 Ca–Ag (3.21 to 3.36 Å), 12.6 Ca–Ca (3.71 Å) and 4.2 Ca–Sn (3.28 Å) bonds per nm², for the two new faces together.", "The slab's two sides differ, so its energy and stress are their means, and any pair of numbers is in the order of the terminations.", "The slab is bare and stoichiometric. A learned potential (PET-OMat) chose its cut and starting positions, from which r²SCAN relaxed it, with its middle held. A reconstruction may have been missed, and no other thickness was tried.", "The values leave out spin–orbit coupling."], "values": {"mean_surface_energy_J_per_m2": 0.65, "work_function_eV": [3.26, 2.23], "mean_tensile_surface_stress_averaged_over_directions_N_per_m": 0.5, "outer_atoms_move_out_from_slab_middle_A": [{"Ag": -0.4}, {"Ca": -0.09}]}, "structure": {"cell": {"a": 5.236, "c": 26.068}, "sites": [["Ca", "6c", 0, 0, 0.1232], ["Ca", "6c", 0, 0, 0.374], ["Ag", "3a", 0, 0, 0], ["Ag", "6c", 0, 0, 0.2521], ["Sn", "3b", 0, 0, 0.5]], "relaxed_in": "r²SCAN", "starting_structure": "a calculated one from the Alexandria database", "slab": {"atoms": 16, "thickness_A": 17.4, "surface_cell": {"a": 5.24, "b": 5.24, "gamma": 120.0}}}, "ground_state": {"method": "r²SCAN", "program": "dft", "energy_above_hull_meV_per_atom": 35, "magnetic_order": "none"}, "notes_on_the_results": {"notes": ["Another cut of this face gives 0.73 J/m².", "Another cut of this face gives 0.75 J/m², as the mean of its two sides."]}, "run_times": {"this_property": ["The learned potential PET-OMat, first guess at the structure, which DFT may not use (8 atoms): 7 s on 4 vCPUs (AMD EPYC).", "The learned potential PET-OMat, screening and relaxations of candidate slabs, 3 runs (at most 112 atoms): from 30 s (1 face) to 3.5 min (15 faces) on 16 vCPUs (AMD EPYC), summing to 4.8 min.", "r²SCAN relaxation in a fixed cell, 6 runs (cell with vacuum): from 25 s (16 atoms, 49 k-points, 4 steps) to 3.5 min (48 atoms, 16 k-points, 8 steps) on 16 vCPUs (Intel Xeon), summing to 7.5 min.", "r²SCAN single point, 10 runs: from 18 s (16 atoms, 121 k-points, cell with vacuum) to 3.6 min (48 atoms, 36 k-points, cell with vacuum) on 16 vCPUs (Intel Xeon), summing to 12 min.", "r²SCAN single point (8 atoms, 900 k-points): 1.8 min on 4 vCPUs (Intel Xeon).", "Together these used 6.7 vCPU-hours.", "These runs were for 6 cuts of its faces together."]}}